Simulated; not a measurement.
{"material": "amorphous B₂Ca₂O₅ on monolayer WSe₂", "family": "amorphous insulators on monolayer channels", "design": {"channel": "WSe2", "host": "B", "guest": "Ca", "share": 0.5, "nitrogen": 0}, "what": "one cell of amorphous B₂Ca₂O₅", "formula": "Ca28B28O70", "method": "Quenched from the melt with the learned potential PET-MAD, which also gave the vibrations, and relaxed with its cell in r²SCAN (our DFT code). The gap with vibrations is from one snapshot, so its difference from the gap at rest is noisy. A gap is at Γ. It passes over one filled level for every 20 anions, and up to as many empty ones that are spread over fewer than ten atoms. The optical permittivity is from r²SCAN in VASP.", "check_against_measurements": {"summary": "This method failed its check, against 20 barriers for holes by photoemission on MoS₂ and WS₂ of one or more layers. A change of insulator was 1.31 eV off (root mean square), where 0.5 was allowed and predicting no change gives 1.28. The values were 1.0 eV off, and the worst, one each of TiO₂ and ZnO, 2.5 eV. Three changes of channel on silica were 0.95 eV off, against 0.57. Six conduction edges by internal photoemission were from 0.4 eV too low to 1.4 eV too high. These figures are from before hydrogen was tethered to the anions in the melt. The channel's gap, which the barrier for electrons subtracts, is unchecked, as are the density, the permittivity and the bonds.", "properties": {}}, "caveats": ["By our own rule, a cell is partly crystallised if its cations' strongest Bragg peak is over half a perfect crystal's. Glassy ones have 0.15 to 0.4 of it, and some lie between.", "The hybrid's gaps of these glasses can miss those of real films by about 2 eV either way. Silica's is 9.9 eV against a measured 8.9 (Afanas'ev and Stesmans, 2000)."], "quench_ps": 14.7, "partly_crystallised": false, "density_g_cm3": 2.412, "optical_permittivity_zz": 2.573, "gap_ev": {"r2scan": 4.26, "hse06": 5.355, "dielectric_dependent_pbe0": 7.389, "dielectric_dependent_pbe0_with_vibrations": 7.392}, "cations": {"B": {"anions_around": 2.964, "median_bond_angstrom": 1.371}, "Ca": {"anions_around": 5.857, "median_bond_angstrom": 2.363}}, "largest_force_left_ev_angstrom": 0.041, "structure_from_learned_potential": {"lattice_angstrom": [[12.08, 0.0, 0.0], [0.0, 12.08, 0.0], [0.0, 0.0, 12.08]], "sites_fractional": [["O", 0.8959, 0.6616, 0.6642], ["Ca", 0.7465, 0.8807, 0.3878], ["O", 0.3445, 0.8449, 0.7855], ["B", 0.804, 0.7447, 0.1604], ["O", 0.9365, 0.8406, 0.3781], ["O", 0.5687, 0.2843, 0.818], ["O", 0.8453, 0.8479, 0.2093], ["O", 0.4919, 0.0556, 0.5317], ["B", 0.5672, 0.9898, 0.5828], ["B", 0.6764, 0.0708, 0.2753], ["O", 0.9494, 0.376, 0.1497], ["O", 0.2682, 0.9574, 0.9293], ["O", 0.7317, 0.7074, 0.4396], ["O", 0.1809, 0.605, 0.2335], ["Ca", 0.6082, 0.3318, 0.2802], ["O", 0.3895, 0.7188, 0.1587], ["B", 0.0359, 0.129, 0.8937], ["O", 0.9917, 0.7996, 0.557], ["B", 0.067, 0.5396, 0.8878], ["B", 0.6749, 0.4287, 0.5142], ["B", 0.6408, 0.5037, 0.1586], ["Ca", 0.6529, 0.0287, 0.8019], ["Ca", 0.1388, 0.5246, 0.3879], ["Ca", 0.3495, 0.0069, 0.6801], ["B", 0.9592, 0.3315, 0.2525], ["B", 0.7822, 0.0031, 0.5886], ["O", 0.6171, 0.9738, 0.264], ["B", 0.5108, 0.1986, 0.8716], ["Ca", 0.4242, 0.0246, 0.0057], ["B", 0.7315, 0.4492, 0.8076], ["O", 0.2701, 0.2399, 0.4593], ["O", 0.0297, 0.541, 0.9937], ["O", 0.8258, 0.5028, 0.841], ["O", 0.7118, 0.1155, 0.982], ["B", 0.224, 0.9752, 0.4454], ["O", 0.5307, 0.2025, 0.9884], ["O", 0.0929, 0.4436, 0.834], ["O", 0.4413, 0.2716, 0.3665], ["O", 0.2824, 0.9707, 0.3357], ["B", 0.9793, 0.7594, 0.4502], ["Ca", 0.5537, 0.4114, 0.9753], ["O", 0.3621, 0.394, 0.8625], ["O", 0.596, 0.7458, 0.8662], ["O", 0.8757, 0.6581, 0.167], ["B", 0.9995, 0.3539, 0.4662], ["B", 0.2703, 0.0309, 0.2312], ["Ca", 0.8221, 0.1876, 0.4078], ["Ca", 0.2426, 0.7686, 0.2921], ["O", 0.6824, 0.28, 0.0892], ["Ca", 0.8453, 0.5093, 0.0557], ["O", 0.99, 0.2447, 0.4854], ["O", 0.6423, 0.6764, 0.6177], ["O", 0.9765, 0.0733, 0.9795], ["Ca", 0.1187, 0.9529, 0.054], ["O", 0.9785, 0.3971, 0.3496], ["Ca", 0.2174, 0.2943, 0.7904], ["O", 0.4151, 0.5384, 0.9847], ["O", 0.2794, 0.3887, 0.3301], ["Ca", 0.9606, 0.4916, 0.6968], ["Ca", 0.4912, 0.7581, 0.7104], ["O", 0.2238, 0.8087, 0.1083], ["Ca", 0.0989, 0.367, 0.028], ["B", 0.3258, 0.7729, 0.082], ["Ca", 0.1199, 0.1754, 0.3458], ["O", 0.5329, 0.475, 0.1831], ["O", 0.0453, 0.8467, 0.212], ["O", 0.3658, 0.305, 0.6224], ["O", 0.0249, 0.0896, 0.7881], ["B", 0.6399, 0.8411, 0.909], ["O", 0.7472, 0.3433, 0.7599], ["O", 0.1255, 0.0279, 0.4479], ["O", 0.0046, 0.8025, 0.7491], ["O", 0.6372, 0.154, 0.3415], ["O", 0.6628, 0.5386, 0.0516], ["O", 0.6306, 0.4969, 0.8136], ["Ca", 0.7137, 0.9429, 0.0939], ["O", 0.3843, 0.6122, 0.6324], ["O", 0.7259, 0.4801, 0.2295], ["O", 0.1019, 0.2168, 0.9208], ["B", 0.0381, 0.7455, 0.8454], ["B", 0.6477, 0.1982, 0.0222], ["O", 0.1724, 0.0712, 0.1981], ["O", 0.4554, 0.1159, 0.8279], ["B", 0.3293, 0.6313, 0.5458], ["O", 0.8008, 0.9832, 0.696], ["O", 0.7118, 0.3422, 0.4495], ["O", 0.5816, 0.4174, 0.5741], ["O", 0.6619, 0.1824, 0.6785], ["Ca", 0.915, 0.945, 0.8419], ["B", 0.6979, 0.644, 0.5265], ["B", 0.3353, 0.3076, 0.3823], ["O", 0.6751, 0.9808, 0.5374], ["Ca", 0.0696, 0.6858, 0.1103], ["B", 0.287, 0.2389, 0.5759], ["B", 0.6625, 0.2682, 0.7455], ["B", 0.3203, 0.8637, 0.8923], ["O", 0.2759, 0.648, 0.458], ["O", 0.0019, 0.6581, 0.4147], ["O", 0.3691, 0.7922, 0.9755], ["Ca", 0.0351, 0.0863, 0.5996], ["B", 0.9627, 0.7486, 0.6535], ["O", 0.0334, 0.7991, 0.9417], ["O", 0.2214, 0.1719, 0.64], ["B", 0.9504, 0.8443, 0.2637], ["O", 0.0323, 0.4336, 0.535], ["O", 0.7025, 0.7551, 0.1184], ["Ca", 0.4654, 0.4483, 0.7094], ["Ca", 0.34, 0.5188, 0.1824], ["O", 0.7342, 0.5291, 0.511], ["B", 0.343, 0.4547, 0.9581], ["Ca", 0.5445, 0.2391, 0.5309], ["O", 0.0694, 0.6363, 0.8235], ["O", 0.3691, 0.0465, 0.18], ["Ca", 0.5327, 0.6814, 0.0368], ["Ca", 0.8643, 0.1817, 0.0982], ["O", 0.7502, 0.8665, 0.8945], ["O", 0.8574, 0.0383, 0.5133], ["Ca", 0.4627, 0.0601, 0.3447], ["Ca", 0.8396, 0.5695, 0.3503], ["Ca", 0.7417, 0.6681, 0.7779], ["O", 0.9533, 0.2203, 0.2642], ["O", 0.5748, 0.9181, 0.963], ["O", 0.7783, 0.0786, 0.2266], ["O", 0.5408, 0.9353, 0.6773], ["O", 0.2784, 0.9272, 0.5275], ["O", 0.2677, 0.4208, 0.0357]]}, "structure_after_r2scan": {"lattice_angstrom": [[11.96, 0.197, 0.052], [0.197, 12.382, -0.088], [0.052, -0.088, 11.834]], "sites_fractional": [["O", 0.8982, 0.6594, 0.6705], ["Ca", 0.7228, 0.8653, 0.3872], ["O", 0.3426, 0.8541, 0.7856], ["B", 0.7927, 0.7453, 0.1575], ["O", 0.9166, 0.8334, 0.3821], ["O", 0.5564, 0.2857, 0.8101], ["O", 0.8301, 0.8462, 0.2089], ["O", 0.4932, 0.0617, 0.5333], ["B", 0.5707, 0.9971, 0.5851], ["B", 0.6814, 0.0734, 0.2779], ["O", 0.9493, 0.3729, 0.1419], ["O", 0.2603, 0.9535, 0.9397], ["O", 0.7145, 0.6941, 0.4309], ["O", 0.1871, 0.6142, 0.2417], ["Ca", 0.6127, 0.3316, 0.2767], ["O", 0.3933, 0.7207, 0.1616], ["B", 0.0445, 0.1222, 0.8925], ["O", 0.9876, 0.7927, 0.5579], ["B", 0.0766, 0.5387, 0.8935], ["B", 0.6775, 0.4265, 0.5151], ["B", 0.6426, 0.5016, 0.1565], ["Ca", 0.6628, 0.0292, 0.8056], ["Ca", 0.1402, 0.5277, 0.391], ["Ca", 0.3444, 0.0094, 0.6742], ["B", 0.9609, 0.3299, 0.246], ["B", 0.7893, 0.0081, 0.5896], ["O", 0.6207, 0.9801, 0.2704], ["B", 0.491, 0.2098, 0.8653], ["Ca", 0.4123, 0.0362, 0.9946], ["B", 0.7322, 0.4408, 0.8087], ["O", 0.2711, 0.2433, 0.4483], ["O", 0.036, 0.5428, 0.0008], ["O", 0.8282, 0.4923, 0.837], ["O", 0.7134, 0.1146, 0.9783], ["B", 0.2331, 0.9723, 0.4425], ["O", 0.5277, 0.1952, 0.9783], ["O", 0.1035, 0.4434, 0.8385], ["O", 0.4464, 0.2753, 0.363], ["O", 0.294, 0.9724, 0.3324], ["B", 0.9686, 0.754, 0.4502], ["Ca", 0.5528, 0.4115, 0.9756], ["O", 0.3672, 0.3933, 0.8667], ["O", 0.5998, 0.7518, 0.8647], ["O", 0.8672, 0.6603, 0.1649], ["B", 0.0036, 0.3551, 0.4617], ["B", 0.2795, 0.03, 0.2275], ["Ca", 0.8274, 0.1895, 0.4058], ["Ca", 0.2536, 0.769, 0.3045], ["O", 0.6737, 0.2792, 0.0815], ["Ca", 0.849, 0.5109, 0.053], ["O", 0.9952, 0.249, 0.483], ["O", 0.635, 0.6727, 0.6177], ["O", 0.9822, 0.0715, 0.9792], ["Ca", 0.1118, 0.9486, 0.0643], ["O", 0.9834, 0.3948, 0.3438], ["Ca", 0.2425, 0.2749, 0.7941], ["O", 0.4099, 0.5388, 0.9881], ["O", 0.2872, 0.4013, 0.335], ["Ca", 0.974, 0.4936, 0.7004], ["Ca", 0.4905, 0.7687, 0.7087], ["O", 0.2227, 0.8105, 0.1206], ["Ca", 0.102, 0.3643, 0.0209], ["B", 0.3244, 0.7731, 0.0864], ["Ca", 0.1203, 0.1691, 0.3432], ["O", 0.5351, 0.4733, 0.1832], ["O", 0.0311, 0.8507, 0.2161], ["O", 0.3616, 0.3084, 0.6163], ["O", 0.0377, 0.0772, 0.7867], ["B", 0.6389, 0.8472, 0.9067], ["O", 0.7448, 0.3323, 0.7721], ["O", 0.1341, 0.0272, 0.4495], ["O", 0.0115, 0.7946, 0.7515], ["O", 0.6418, 0.1575, 0.3455], ["O", 0.6625, 0.5378, 0.0484], ["O", 0.6305, 0.4926, 0.8129], ["Ca", 0.7067, 0.9454, 0.0924], ["O", 0.3816, 0.6197, 0.6458], ["O", 0.7302, 0.475, 0.2253], ["O", 0.1058, 0.2109, 0.9174], ["B", 0.0434, 0.7394, 0.8498], ["B", 0.644, 0.1962, 0.0147], ["O", 0.1786, 0.0678, 0.195], ["O", 0.4098, 0.1496, 0.8264], ["B", 0.3231, 0.6368, 0.5594], ["O", 0.8088, 0.9805, 0.6972], ["O", 0.7181, 0.343, 0.4472], ["O", 0.5838, 0.4142, 0.5766], ["O", 0.6644, 0.1782, 0.6818], ["Ca", 0.9239, 0.9403, 0.8428], ["B", 0.6889, 0.636, 0.5238], ["B", 0.3391, 0.3145, 0.3792], ["O", 0.6806, 0.9843, 0.5381], ["Ca", 0.0703, 0.6886, 0.119], ["B", 0.287, 0.2412, 0.5674], ["B", 0.6591, 0.264, 0.7495], ["B", 0.315, 0.8638, 0.8958], ["O", 0.2676, 0.6504, 0.4711], ["O", 0.9926, 0.6551, 0.4109], ["O", 0.3611, 0.7859, 0.9738], ["Ca", 0.0372, 0.0949, 0.6002], ["B", 0.9641, 0.7435, 0.6572], ["O", 0.036, 0.7934, 0.9479], ["O", 0.2263, 0.1714, 0.6305], ["B", 0.9341, 0.8437, 0.2662], ["O", 0.0351, 0.4335, 0.5319], ["O", 0.6907, 0.7574, 0.1136], ["Ca", 0.4606, 0.452, 0.7088], ["Ca", 0.3435, 0.5226, 0.1852], ["O", 0.7334, 0.5252, 0.5139], ["B", 0.3421, 0.4541, 0.963], ["Ca", 0.5502, 0.2404, 0.5301], ["O", 0.0774, 0.632, 0.8272], ["O", 0.3783, 0.0505, 0.1764], ["Ca", 0.5308, 0.6799, 0.0314], ["Ca", 0.8647, 0.1819, 0.0898], ["O", 0.7503, 0.8724, 0.8989], ["O", 0.8625, 0.0526, 0.5187], ["Ca", 0.4653, 0.074, 0.3432], ["Ca", 0.8374, 0.5643, 0.348], ["Ca", 0.7376, 0.6539, 0.7765], ["O", 0.9545, 0.2215, 0.2579], ["O", 0.5674, 0.9268, 0.9534], ["O", 0.7793, 0.0807, 0.2195], ["O", 0.5427, 0.9445, 0.681], ["O", 0.2865, 0.9159, 0.5217], ["O", 0.2701, 0.4184, 0.0436]]}, "run_times": ["r²SCAN and HSE06 on the channel in our DFT code, 2 runs (3 to 12 atoms): 24 to 45 s each on 16 vCPUs (AMD EPYC, Intel Xeon).", "melt, quench and vibrations of the glass with PET-MAD, 6 runs (126 atoms): 2,785 to 2,914 s each on 4 vCPUs (AMD EPYC).", "r²SCAN relaxation of the glass in our DFT code, 6 runs (126 atoms): 351 to 1,269 s each on 16 vCPUs (AMD EPYC).", "levels of the glass in our DFT code, once with HSE06 and twice with dielectric-dependent PBE0, 6 runs (126 atoms): 346 to 601 s each on 16 vCPUs (AMD EPYC, Intel Xeon).", "melt and quench of the film with PET-MAD, 16 runs (156 atoms): 1,121 to 3,226 s each on 4 vCPUs (AMD EPYC, Intel Xeon).", "relaxation of the sheet on the film with PET-MAD and D3, 16 runs (192 atoms): 488 to 885 s each on 4 vCPUs (AMD EPYC).", "r²SCAN+rVV10 relaxation of the stack in our DFT code, 16 runs (192 atoms): 88 to 141 s each on 16 vCPUs (AMD EPYC)."]}